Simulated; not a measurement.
{"formula": "PbEuZr2O6", "space_group": "Imm2", "property": "magnetic ordering temperature, exchange couplings and magnons", "method": {"name": "r²SCAN+U (U = 5.4 eV on Eu) linear response, with a classical Monte Carlo", "program": "The DFT code and UppASD 6.0.2", "known_error": "It gave 0.5 to 2.9 times the measured one, and came within a quarter for none."}, "notes": ["The spins are turned slightly, with all the electrons free to relax, and the energy is mapped on E = −Σ J e·e over pairs of unit vectors, so a positive J favours parallel spins.", "The Curie–Weiss temperature is much rougher than an ordering temperature, and can have the wrong sign where couplings compete.", "A coupling's neighbours are the number of such pairs that an atom of its first site has, on average.", "With the same couplings, quantum spins S would have mean-field and Curie–Weiss temperatures (S + 1)/S times as large as these classical ones.", "The model leaves out the spins' dipolar energy, which matters where they order at a few kelvin.", "With a U the couplings and magnons may still be too strong. Classical spins order too low, which can hide that in the temperature.", "The values leave out spin–orbit coupling.", "The remaining notes are on the crystal's structure and ground state.", "r²SCAN can make the volume of a compound of divalent Eu 5% too small.", "Going by its formulas, the lowest mixture of competing phases holds more trivalent Eu than the crystal does. r²SCAN binds that ion too weakly, and so puts the crystal too low against that mixture, by up to about 40 meV per atom.", "r²SCAN puts europium's filled 4f states too high, so the real gap may be much wider than r²SCAN's.", "With spin–orbit coupling a gap in r²SCAN is usually too narrow, so it needn't be nearer the real one than the gap without.", "r²SCAN can choose the wrong magnetic order, or give one to a crystal that really has none."], "structure": {"cell": {"a": 5.831, "b": 8.163, "c": 5.869}, "sites": [["Pb", "2a", 0, 0, 0], ["Eu", "2b", 0, 0.5, 0.036], ["Zr", "4d", 0, 0.251, 0.5214], ["O", "2a", 0, 0, 0.448], ["O", "2b", 0, 0.5, 0.616], ["O", "8e", 0.248, 0.2991, 0.2708]], "relaxed_in": "r²SCAN", "starting_structure": "a calculated one, made by putting other elements into a structure from the Materials Project or the Crystallography Open Database and relaxing it with the learned potential PET-OMat"}, "values": {"curie_temperature_K": 3.8, "mean_field_temperature_K": 4.8, "curie_weiss_temperature_K": 4.8, "model_keeps_the_order": true, "magnon_bandwidth_meV": 0.48, "spin_wave_stiffness_meV_Å2": 2.0, "exchange_stiffness_pJ_per_m": 0.04, "mean_spins_with_what_they_induce_μB": {"Eu": 7.0}, "chief_couplings": [{"pair": "Eu–Eu", "distance_Å": 5.81, "neighbours": 8, "J_meV": 0.1}, {"pair": "Eu–Eu", "distance_Å": 5.83, "neighbours": 2, "J_meV": 0.09}, {"pair": "Eu–Eu", "distance_Å": 5.87, "neighbours": 2, "J_meV": 0.13}]}, "ground_state": {"method": "r²SCAN", "program": "dft", "energy_above_hull_meV_per_atom": 52, "magnetic_order": "ferromagnetic"}, "notes_on_the_results": {"notes": ["Europium's couplings are weak, so they can be sensitive to the PAW data, to the U, and to the orbitals on which that acts, which here are orthogonalised pseudo-atomic ones.", "In this calculation it is an insulator.", "All of one atom's couplings add up to: Eu +1.24 meV. The model fades them out between 7 and 14 Å, and each sum is of the faded ones, though the chief couplings are given whole.", "In the model this order is stable against every small turn, so no spiral, canting or other order lies lower.", "The magnons are from linear spin-wave theory without anisotropy. Their stiffness is the geometric mean of three principal values that run from 1.9 to 2.2 meV Å².", "The response is on a k-mesh of 125 points, with a smearing of 0.05 eV."]}, "run_times": {"this_property": ["r²SCAN+U single point (10 atoms, 5×5×5 k-mesh, spin-polarised, light settings): 22 s on 4 vCPUs (Intel Xeon).", "r²SCAN+U single point with exchange couplings (10 atoms, 5×5×5 k-mesh, spin-polarised): 6.9 min on 4 vCPUs (Intel Xeon).", "UppASD, classical Heisenberg Monte Carlo temperature scan with the model's ground state and spin waves (1 spin and 39 couplings per cell, supercells of some thousands of spins): 75 s on 2 vCPUs (Intel Xeon).", "Together these used 32 vCPU-minutes."]}}